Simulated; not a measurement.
{"formula": "HgMn2SnCl8", "space_group": "P2/m", "property": "electric field gradients and quadrupole couplings", "method": {"name": "r²SCAN+U+rVV10 (U = 1.7 eV on Mn)", "program": "dft", "known_error": "These runs use the DFT code's usual PAW data, as the ground state did."}, "notes": ["The gradients are for atoms at rest. Vzz is the tensor's principal value of largest size. A coupling is the size of eQVzz/h, for the isotope's tabulated quadrupole moment Q (Stone, IAEA, INDC(NDS)-0833, 2021). A site's number counts its element's sites in the structure's order.", "Spin–orbit coupling is left out, which can move the gradients at and beside Hg and Sn. In our tests it moved some heavy elements' by next to nothing, and Bi's in Bi₂Se₃ by over half.", "We haven't compared a gradient at Hg with measurement, so the known error doesn't cover it.", "The gradients are those of the magnetic state, whose order, uneven filling of the orbitals or slight distortion can give a site a gradient or an asymmetry that the structure's symmetry forbids. Where it makes a site's atoms differ, the largest is given. An NQR line leaves out the hyperfine field of that order, which would split it.", "The remaining notes are on the crystal's structure and ground state.", "In our tests on five chlorides and bromides, the gap in r²SCAN with a U was up to 1.5 eV too narrow.", "r²SCAN+U+rVV10 can choose the wrong magnetic order, or give one to a crystal that really has none."], "caution": "Some of these results are doubtful; see the notes after them.", "structure": {"cell": {"a": 6.023, "b": 7.757, "c": 6.373, "beta": 90.37}, "sites": [["Hg", "1a", 0, 0, 0], ["Mn", "2l", 0.5, 0.2439, 0.5], ["Sn", "1b", 0, 0.5, 0], ["Cl", "2m", 0.2653, 0, 0.6481], ["Cl", "2n", 0.2752, 0.5, 0.6404], ["Cl", "4o", 0.2615, 0.2372, 0.1694]], "relaxed_in": "r²SCAN+U+rVV10 (U = 1.7 eV on Mn)", "starting_structure": "a calculated one from the Alexandria database"}, "values": {"sites": {"Hg": {"Vzz_1e21_V_per_m2": 8.23, "asymmetry": 0.66, "Vzz_axis": "towards a neighbouring Cl", "isotope": "201Hg", "quadrupole_coupling_size_MHz": 77.0, "highest_NQR_line_MHz": 41.2}, "Mn": {"Vzz_1e21_V_per_m2": -1.09, "asymmetry": 0.55, "isotope": "55Mn", "quadrupole_coupling_size_MHz": 8.68, "highest_NQR_line_MHz": 2.47}, "Sn": {"Vzz_1e21_V_per_m2": 2.18, "asymmetry": 0.77}, "Cl1": {"Vzz_1e21_V_per_m2": -10.8, "asymmetry": 0.53, "isotope": "35Cl", "quadrupole_coupling_size_MHz": 21.3, "highest_NQR_line_MHz": 11.1}, "Cl2": {"Vzz_1e21_V_per_m2": -8.78, "asymmetry": 0.13, "isotope": "35Cl", "quadrupole_coupling_size_MHz": 17.3, "highest_NQR_line_MHz": 8.7}, "Cl3": {"Vzz_1e21_V_per_m2": -10.7, "asymmetry": 0.84, "isotope": "35Cl", "quadrupole_coupling_size_MHz": 21.1, "highest_NQR_line_MHz": 11.7}}}, "ground_state": {"method": "r²SCAN+U+rVV10", "program": "dft", "energy_above_hull_meV_per_atom": 71, "magnetic_order": "antiferromagnetic"}, "notes_on_the_results": {"notes": ["Where the asymmetry is near 1, Vzz's sign and axis say little."]}, "run_times": {"this_property": ["r²SCAN+U+rVV10 single point with electric field gradients (24 atoms, 75 k-points, spin-polarised): 43 s on 16 vCPUs (Intel Xeon)."]}}